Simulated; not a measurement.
{"formula": "Sr2Au3Ga2", "space_group": "Cmcm", "property": "plasma frequency and Fermi velocity", "method": {"name": "r²SCAN", "program": "The DFT code and BoltzTraP2 26.3.1", "known_error": "In our tests on 28 metals, its plasma frequencies missed the measured ones by 13% in the median and were mostly too high, most of all in the magnets Fe and FeSn, at 1.7 and 2.6 times the measured."}, "notes": ["BoltzTraP2 interpolated the bands from 808 irreducible k-points. The sums over the Fermi surface are at 300 K, without spin–orbit coupling. The plasma frequency is Drude's, unscreened. All electrons are taken to have one mean free path λ, which isn't calculated. Correlations that make electrons heavier are left out."], "values": {"plasma_frequency_eV": 3.6, "rms_fermi_velocity_1e5_m_per_s": 5.57, "resistivity_times_mean_free_path_1e-16_ohm_m2": 23.7, "lowest_plasma_frequency_eV": 3.21, "highest_plasma_frequency_eV": 4.09, "resistivity_times_mean_free_path_along_best_axis_1e-16_ohm_m2": 18.6, "resistivity_times_mean_free_path_along_worst_axis_1e-16_ohm_m2": 28.4}, "structure": {"cell": {"a": 4.379, "b": 19.802, "c": 7.514}, "sites": [["Sr", "4c", 0, 0.0544, 0.25], ["Sr", "4c", 0, 0.844, 0.25], ["Au", "4c", 0, 0.221, 0.25], ["Au", "8f", 0, 0.4344, 0.0568], ["Ga", "8f", 0, 0.3076, 0.5616]], "relaxed_in": "r²SCAN", "starting_structure": "a calculated one from the Alexandria database"}, "ground_state": {"method": "r²SCAN", "program": "dft", "energy_above_hull_meV_per_atom": 12, "magnetic_order": "none"}, "notes_on_the_results": {"notes": ["The plasma frequency is 4.09 eV along a, 3.45 along b and 3.21 along c, with a root mean square of 3.60. On their own k-mesh, these sums have 0.37 states per eV and atom at the Fermi level.", "The resistivity times λ is 18.6 × 10⁻¹⁶ Ω m² along a, 26.6 along b and 28.4 along c, with a harmonic mean of 23.7."]}, "run_times": {"this_property": ["r²SCAN single point with band energies, 7 runs (14 atoms, 162 k-points): from 18 s (bands at 51 k-points) to 59 s (bands at 808 k-points) on 16 vCPUs (AMD EPYC), summing to 3.6 min.", "BoltzTraP2, band interpolation and Boltzmann transport, 4 runs (14 atoms): from 4 s (9 bands, 51 irreducible k-points) to 10 s (9 bands, 808 irreducible k-points) on 4 vCPUs (AMD EPYC), summing to 29 s.", "Together these used 60 vCPU-minutes."]}}